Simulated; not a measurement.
{"formula": "C4H8N4O2", "space_group": "P-1", "property": "effective masses", "method": {"name": "r²SCAN+rVV10 without spin–orbit coupling or phonons, as the bare bands' conductivity masses, averaged over each edge's carriers at 300 K", "program": "The DFT code and BoltzTraP2 26.3.1"}, "notes": ["A carrier's mass is the harmonic mean over directions.", "The distance to the next band is the least at one k-point, among the states within 0.1 eV of the edge.", "Coordinates of k are in the reciprocal axes of the conventional cell.", "The remaining notes are on the crystal's structure and ground state.", "In a crystal of molecules, the gap in r²SCAN+rVV10 was typically 35 to 45% narrower than by G₀W₀ in our tests."], "values": {"electron_mass_mₑ": 3.3, "electron_masses_by_direction_mₑ": {"at 6° from [01−1]": 1.5, "at 15° from [1−1−1]": 5.1, "at 19° from a": 20}, "electron_density_of_states_mass_mₑ": 4.3, "effective_density_of_conduction_states_at_300_K_per_cm3": 2.2e+20, "conduction_bottom_at": "zone-boundary point k = (0.5, 0.5, 0.5)", "distance_to_the_next_conduction_band_eV": 0.19, "hole_mass_mₑ": 5.2, "hole_masses_by_direction_mₑ": {"at 15° from [011]": 3.6, "at 25° from [1−10]": 5.8, "at 27° from a": 7.7}, "hole_density_of_states_mass_mₑ": 5.6, "effective_density_of_valence_states_at_300_K_per_cm3": 3.3e+20, "valence_top_at": "zone-boundary point k = (0.5, 0.5, 0.5)", "distance_to_the_next_valence_band_eV": 0.02}, "structure": {"cell": {"a": 3.851, "b": 8.559, "c": 9.493, "alpha": 83.97, "beta": 87.32, "gamma": 80.16}, "sites": [["C", "2i", 0.0796, 0.4409, 0.2164], ["C", "2i", 0.0919, 0.2381, 0.4116], ["C", "2i", 0.1331, 0.8042, 0.7978], ["C", "2i", 0.1598, 0.3893, 0.356], ["H", "2i", 0.1198, 0.6229, 0.963], ["H", "2i", 0.1258, 0.0678, 0.5817], ["H", "2i", 0.2769, 0.4639, 0.4187], ["H", "2i", 0.2414, 0.2825, 0.8418], ["H", "2i", 0.3017, 0.2359, 0.6066], ["H", "2i", 0.3472, 0.9975, 0.8351], ["H", "2i", 0.3579, 0.8523, 0.9781], ["H", "2i", 0.3666, 0.7144, 0.1873], ["O", "2i", 0.1288, 0.5731, 0.149], ["O", "2i", 0.4651, 0.2105, 0.8281], ["N", "2i", 0.0523, 0.8576, 0.6657], ["N", "2i", 0.0699, 0.6599, 0.8579], ["N", "2i", 0.1616, 0.1812, 0.5457], ["N", "2i", 0.2776, 0.8934, 0.8784]], "relaxed_in": "r²SCAN+rVV10", "starting_structure": "a measured one from the Crystallography Open Database"}, "ground_state": {"method": "r²SCAN+rVV10", "program": "dft", "energy_above_hull_meV_per_atom": 66, "magnetic_order": "none"}, "notes_on_the_results": {"on_the_method": {"known_error": "We have no test on crystals of molecules or on bands as narrow as its electrons' and holes', whose masses depend strongly on the functional, and whose real carriers often hop as small polarons."}}, "run_times": {"this_property": ["r²SCAN+rVV10 single point with band energies, 5 runs (36 atoms, 40 k-points): from 14 s (bands at 281 k-points) to 23 s (bands at 320 k-points) on 16 vCPUs (AMD EPYC), summing to 88 s.", "BoltzTraP2, band interpolation and Boltzmann transport (36 atoms, 5 bands, 606 irreducible k-points): 8 s on 4 vCPUs (AMD EPYC).", "Together these used 24 vCPU-minutes."]}}